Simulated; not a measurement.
{"formula": "BaPt2BiSb", "space_group": "P2_1/m", "property": "relaxed structure and formation energy", "method": {"name": "r²SCAN+rVV10", "program": "dft"}, "notes": ["A learned potential took the relaxation's first steps, and DFT finished it. No distortion of lower symmetry was looked for, except any that an order of spins or orbitals brings, so the crystal may be unstable against one.", "The values with spin–orbit coupling rest on a further run, with no atom moved. All the others leave it out. In our tests on four compounds of Pb, formation energies lay 0.12 eV per atom below measured enthalpies on average without the coupling, and 0.03 below with it.", "The hull is built from a list of measured and predicted phases of these elements, in the same method. Most of those were relaxed by a learned potential and then loosely by DFT, which in a few left the potential's cell as it was.", "In our tests the cohesive energies of 22 transition metals missed by 0.4 eV per atom on average, and a compound carries its elements' errors in proportion.", "Without spin–orbit coupling, which lowers free atoms of Tl, Pb, Bi and Po, the cohesive energy is too high.", "The states at the Fermi level are averaged over about 0.1 eV.", "A label such as Pt1 counts that element's sites, in the structure's order.", "The formation energy is relative to bcc Ba, fcc Pt, rhombohedral Bi and rhombohedral Sb."], "values": {"formation_energy_eV_per_atom": -0.784, "energy_above_hull_meV_per_atom": 21, "cohesive_energy_eV_per_atom": 4.75, "band_gap_eV": 0.0, "states_at_fermi_level_per_eV_per_atom": 0.53, "unenhanced_sommerfeld_coefficient_mJ_per_K2_per_mol_of_atoms": 1.26, "density_g_per_cm3": 11.37, "volume_Å3_per_atom": 25.07, "magnetic_order": "none", "formation_energy_with_spin_orbit_eV_per_atom": -0.728, "band_gap_with_spin_orbit_eV": 0.0, "states_at_fermi_level_with_spin_orbit_per_eV_per_atom": 0.53, "dimensions_of_bonding": 3, "is_polar": false, "nearest_neighbours_Å": {"Pt–Sb": 2.68, "Pt–Bi": 2.77, "Ba–Pt": 3.25}, "neighbours": {"Ba": "9 Pt at 3.25 to 3.97 Å, 4 Sb (2 at 3.55, 1 at 3.63 and 1 at 3.68 Å) and 5 Bi (2 at 3.60, 2 at 3.80 and 1 at 3.93 Å)", "Pt1": "4 Sb (2 at 2.68, 1 at 2.71 and 1 at 2.72 Å), 1 Bi at 2.84 Å and 5 Ba (2 at 3.75, 2 at 3.78 and 1 at 3.79 Å)", "Pt2": "4 Bi (1 at 2.77, 2 at 2.79 and 1 at 2.84 Å), 2 Pt at 2.98 Å and 4 Ba (1 at 3.25, 2 at 3.58 and 1 at 3.97 Å)", "Bi": "5 Pt (1 at 2.77, 2 at 2.79 and 2 at 2.84 Å) and 4 Ba (2 at 3.60 and 2 at 3.80 Å) [1 more Ba at 3.93 Å]", "Sb": "4 Pt (2 at 2.68, 1 at 2.71 and 1 at 2.72 Å), 4 Sb (2 at 3.44 and 2 at 3.46 Å) and 4 Ba (2 at 3.55, 1 at 3.63 and 1 at 3.68 Å)"}, "shortest_distances_of_other_pairs_Å": {"Bi–Bi": 3.97}, "lowest_mixture_of_other_formulas": [{"formula": "BaPt2Bi2", "space_group": "P2_1/m", "share_of_atoms": 0.5, "formation_energy_eV_per_atom": -0.691, "structure_is_by_analogy": true}, {"formula": "BaPt2Sb2", "space_group": "C2/m", "share_of_atoms": 0.5, "formation_energy_eV_per_atom": -0.894, "structure_is_from": "our own calculations"}], "energy_above_that_mixture_meV_per_atom": 8}, "structure": {"cell": {"a": 4.955, "b": 4.802, "c": 10.543, "beta": 92.17}, "sites": [["Ba", "2e", 0.2363, 0.25, 0.2487], ["Pt", "2e", 0.2568, 0.25, 0.6088], ["Pt", "2e", 0.8218, 0.25, 0.0025], ["Bi", "2e", 0.3039, 0.25, 0.8781], ["Sb", "2e", 0.7494, 0.25, 0.5034]], "relaxed_in": "r²SCAN+rVV10", "before_relaxation": {"source": "a calculated one from the Open Quantum Materials Database", "space_group": "P2_1/m", "cell": {"a": 5.015, "b": 4.862, "c": 10.719, "beta": 92.31}, "sites": [["Ba", "2e", 0.237, 0.25, 0.249], ["Pt", "2e", 0.256, 0.25, 0.6088], ["Pt", "2e", 0.8219, 0.25, 0.0016], ["Bi", "2e", 0.3039, 0.25, 0.8783], ["Sb", "2e", 0.7489, 0.25, 0.5025]]}}, "notes_on_the_results": {"notes": ["The crystal lies 21 meV per atom above another structure of this formula, one from OQMD in space group P2_1/m too but with its atoms arranged differently. That structure has a formation energy of −0.805 eV per atom and 24.9 Å³ per atom, and is listed with 10 atoms in its primitive cell. On its own mesh of k-points, that structure's gap is zero in r²SCAN+rVV10.", "No lower state came from starting with parallel or opposed spins."], "on_the_method": {"known_error": "On compounds with a large volume per atom in our tests, it missed measured formation enthalpies by 0.06 eV per atom and volumes by 1.7% on average. Its competing phases and elements may have used any of our builds. Put on one zero, their energies agreed within 0.13 meV per atom in nine of ten, but about one magnetic run in fifty ended in another state."}}, "run_times": {"relaxation_and_ground_state": ["The learned potential PET-MAD, first guess at the structure, which DFT may not use (10 atoms): 10 s on 4 vCPUs (AMD EPYC).", "r²SCAN+rVV10 single point, 3 runs (10 atoms): from 16 s (144 k-points, light settings) to 30 s (40 k-points, spin-polarised) on 4 vCPUs (Intel Xeon), summing to 75 s.", "r²SCAN+rVV10 single point, 9 runs: from 8 s (10 atoms, 128 k-points, spin-polarised, light settings) to 35 s (20 atoms, 64 k-points, spin-polarised, light settings) on 16 vCPUs, summing to 2.6 min.", "r²SCAN+rVV10 relaxation, 2 runs (10 atoms): 15 s (168 k-points, 6 steps) and 38 s (360 k-points, 5 steps) on 16 vCPUs.", "r²SCAN+rVV10 single point with band energies (10 atoms, 180 k-points, bands at 282 k-points): 11 s on 16 vCPUs (AMD EPYC).", "r²SCAN+rVV10 single point with density of states (10 atoms, 72 k-points, 576-point k-mesh for the density of states): 59 s on 16 vCPUs (Intel Xeon).", "r²SCAN+rVV10+SOC single point with density of states (10 atoms, 72 k-points, 576-point k-mesh for the density of states): 38 s on 16 vCPUs (AMD EPYC).", "Together these used 91 vCPU-minutes."]}}